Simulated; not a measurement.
{"formula": "Se", "space_group": "P3_121", "property": "band gap", "method": {"name": "HSE06, without phonons or spin–orbit coupling, but for the values that name the coupling", "program": "dft", "known_error": "In our tests on 150 semiconductors to which it gave 1 to 4 eV, HSE06 missed the measured gap by 0.3 eV on average, and was up to about 1 eV too narrow in ionic ones."}, "notes": ["HSE06's band edges were sought on its k-mesh, at points where the ground state's bands lie at or near their edges, and where its own levels pointed to a narrower gap. So a place that symmetry doesn't fix is usually taken from those bands, and is only rough.", "Coordinates of k are in the reciprocal axes of the conventional cell."], "structure": {"cell": {"a": 4.299, "c": 5.036}, "sites": [["Se", "3a", 0.2282, 0, "1/3"]], "relaxed_in": "r²SCAN+rVV10", "starting_structure": "a measured one from the Crystallography Open Database"}, "values": {"band_gap_eV": 1.57, "gap_type": "indirect", "valence_top_at": "near k = (0.42, 0.16, 0.5)", "conduction_bottom_at": "H", "least_direct_gap_eV": 1.73, "least_direct_gap_at": "near k = (0.35, 0.3, 0.5)", "band_gap_with_spin_orbit_eV": 1.55}, "measured": ["Measured: band gap 1.8 eV (hexagonal selenium, quoted experimental value).", "Measured: band gap 1.79 eV (hexagonal (grey, metallic), 300 K).", "Measured: band gap 1.77 eV (hexagonal).", "Measured: smallest direct gap 1.95 eV (at an unstated temperature)."], "ground_state": {"method": "r²SCAN+rVV10", "program": "dft", "energy_above_hull_meV_per_atom": 0, "band_gap_eV": 1.07, "magnetic_order": "none"}, "notes_on_the_results": {"notes": ["At their nearest, the two edges' k-points lie 0.26 Å⁻¹ apart.", "The gap with spin–orbit coupling is HSE06's, less the 0.02 eV that the coupling takes from the gap in r²SCAN on this structure."]}, "run_times": {"this_property": ["HSE06 single point with band energies (3 atoms, 243 k-points, bands at 5 k-points): 28 s on 16 vCPUs (AMD EPYC).", "r²SCAN single point, 2 runs (3 atoms): 2 s (135 k-points) and 3 s (486 k-points) on 4 vCPUs (Intel Xeon).", "r²SCAN single point with band energies, 5 runs (3 atoms, 135 k-points): from 3 s (bands at 32 k-points) to 5 s (bands at 106 k-points) on 4 vCPUs (Intel Xeon), summing to 17 s.", "r²SCAN+SOC single point with band energies (3 atoms, 135 k-points, with a search for the band edges): 60 s on 4 vCPUs (AMD EPYC).", "Together these used 13 vCPU-minutes.", "Of these, the runs added for a study of the band edges with spin–orbit coupling used 5.5 vCPU-minutes."]}}